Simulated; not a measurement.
{"formula": "SrNb4O6", "space_group": "P4/mmm", "property": "orbital make-up of the electronic states", "method": {"name": "r²SCAN, with Löwdin's projections of the states", "program": "our DFT code", "known_error": "In our tests on 61 crystals, our DFT code and VASP agreed within 0.05 eV on a centre and 1 point on a share nine times in ten, but another choice of orbitals often changes a share by 10 to 60% of itself, and typically moves a centre by 0.1 eV, or by 0.3 for an early metal's d and 0.7 for a metal's p."}, "notes": ["Our DFT code projects the states on free atoms' orbitals, made orthogonal by Löwdin's method, and our own script averages over energy, so counts and shares are approximate.", "A shell's centre is the mean energy of the middle 80% of its filled states, over all its element's atoms, and its marks are the means around their 10% and 90% points. Its count includes its share of the bonds, so a formally empty shell has one too.", "What a shell has below the lowest energy that is counted, as in the 2s bands of N, O and F, is left out, so its count can be short.", "Energies are from the Fermi level, and states are counted down to −12 eV. A shell may have gaps between its marks, so its centre is a mean and needn't be a level. Weight in a distant band can pull a mark far out, and the centre too.", "Densities of states are of both spins, and are converged to about 5%, except beside narrow peaks and in dips. Those at the Fermi level are averaged over about 0.1 eV, so beside a steep edge they take in its tail.", "The rest of the states lies in shells that aren't named, such as most elements' outer s, or in no orbital, as between the atoms. Most metals' empty p shells aren't projected on, so their neighbours' counts and shares take in part of that weight.", "The empty d shell of Sr is projected on for the shares, and not for the counts.", "The d shell of Sr is wide enough to take in part of the neighbours' states, so its weight at the Fermi level can be too high."], "caution": "The crystal's structure or ground state is in some doubt; see the notes after the results.", "values": {"filled_shells": {"Nb 4d": {"electrons_per_atom": 3.4, "centre_eV": -3.95, "lower_mark_eV": -8.0, "upper_mark_eV": -0.8}, "O 2p": {"electrons_per_atom": 4.9, "centre_eV": -6.25, "lower_mark_eV": -8.1, "upper_mark_eV": -4.4}}, "states_at_the_fermi_level_per_eV_per_atom": 0.22, "mean_states_per_eV_per_atom_in_ranges_from_the_fermi_level": {"−1.5 to 0 eV": 0.22, "−0.3 to 0 eV": 0.19, "0 to 0.3 eV": 0.23, "0 to 1.5 eV": 0.5}, "shares_at_the_fermi_level_percent": {"Nb 4d": 83, "O 2p": 9, "Sr 4d": 1, "the rest": 6}, "states_at_the_fermi_level_per_eV_per_atom_of_its_element": {"Sr 4d": 0.028, "Nb 4d": 0.49, "O 2p": 0.037}}, "structure": {"cell": {"a": 4.173, "c": 16.227}, "sites": [["Sr", "2g", 0, 0, 0.1247], ["Nb", "1c", 0.5, 0.5, 0], ["Nb", "1d", 0.5, 0.5, 0.5], ["Nb", "2h", 0.5, 0.5, 0.2486], ["Nb", "4i", 0, 0.5, 0.3685], ["O", "2e", 0, 0.5, 0.5], ["O", "2f", 0, 0.5, 0], ["O", "2g", 0, 0, 0.3738], ["O", "2h", 0.5, 0.5, 0.1191], ["O", "4i", 0, 0.5, 0.2379]], "relaxed_in": "r²SCAN", "starting_structure": "a calculated one from the Materials Project"}, "ground_state": {"method": "r²SCAN", "program": "our DFT code", "energy_above_hull_meV_per_atom": 12, "magnetic_order": "none"}, "notes_on_the_results": {"notes": ["Within 1.5 eV of the Fermi level the density of states, per eV and atom and averaged over about 0.1 eV, is highest (0.75) at +1.00 eV. Within 1.5 eV of the Fermi level it is lowest (0.15) at −0.55 eV.", "The remaining notes are on the crystal's structure and ground state.", "Another structure of this formula, in space group P4/mmm too but with its atoms arranged differently, lies 7 meV per atom below the crystal."]}, "run_times": {"this_property": ["Our DFT code, r²SCAN single point with density of states, 2 runs (22 atoms, 243 k-points, 1,024-point k-mesh for the density of states): 46 to 51 s each on 16 vCPUs.", "Of these, the runs added for the analysis of the shells used 12 vCPU-minutes.", "Of these, the runs added for the analysis of the Fermi level used 14 vCPU-minutes."]}}